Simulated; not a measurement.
{"formula": "C16H7CuN9", "space_group": "P-1", "property": "Bader charges", "method": {"name": "r²SCAN+rVV10, with Bader's analysis of the density", "program": "our DFT code", "known_error": "In our tests on over 100 crystals, our DFT code's and VASP's mean charges of an element differed by 0.01 e in the median, and by about 0.3 e at most, in perchlorates, where our DFT code's match a calculation with all the electrons."}, "notes": ["Sites are numbered by element in the order of the structure's list, and are given only where an element's atoms differ by 0.05 e or more.", "A Bader charge is not an oxidation state: in a salt it's usually smaller, and in an alloy it also counts how the atoms share the space.", "Our own script averages the atoms' charges, and gives any maximum of the density on a bond between two like atoms of a non-metal or metalloid to those atoms.", "The remaining notes are on the crystal's structure and ground state.", "Without a U, the gap in r²SCAN+rVV10 of a compound with moments on an open d shell can be several times too narrow.", "r²SCAN+rVV10 can choose the wrong magnetic order, or give one to a crystal that really has none."], "caution": "The crystal's structure or ground state is in some doubt; see the notes after the results.", "structure": {"cell": {"a": 7.355, "b": 10.702, "c": 11.292, "alpha": 116.51, "beta": 87.98, "gamma": 108.43}, "sites": [["Cu", "2i", 0.0677, 0.1561, 0.2631], ["C", "2i", 0.1245, 0.1843, 0.8789], ["C", "2i", 0.1186, 0.4079, 0.881], ["C", "2i", 0.1572, 0.4842, 0.3725], ["C", "2i", 0.183, 0.3376, 0.9418], ["C", "2i", 0.2147, 0.0408, 0.4394], ["C", "2i", 0.239, 0.6318, 0.4661], ["C", "2i", 0.229, 0.815, 0.903], ["C", "2i", 0.2523, 0.4065, 0.5145], ["C", "2i", 0.2547, 0.2751, 0.52], ["C", "2i", 0.3156, 0.4218, 0.0576], ["C", "2i", 0.3303, 0.6655, 0.5873], ["C", "2i", 0.3139, 0.1118, 0.5652], ["C", "2i", 0.3357, 0.5514, 0.6133], ["C", "2i", 0.39, 0.8188, 0.967], ["C", "2i", 0.3852, 0.8136, 0.0892], ["C", "2i", 0.4403, 0.1662, 0.0924], ["N", "2i", 0.0775, 0.0558, 0.8206], ["N", "2i", 0.0663, 0.464, 0.8281], ["N", "2i", 0.1001, 0.811, 0.8435], ["N", "2i", 0.1649, 0.3745, 0.3961], ["N", "2i", 0.1791, 0.1439, 0.4129], ["N", "2i", 0.3021, 0.1536, 0.1452], ["N", "2i", 0.3362, 0.2588, 0.6145], ["N", "2i", 0.384, 0.8109, 0.1909], ["N", "2i", 0.4274, 0.4927, 0.1527], ["H", "2i", 0.0838, 0.454, 0.2775], ["H", "2i", 0.1711, 0.9253, 0.3676], ["H", "2i", 0.2316, 0.717, 0.4412], ["H", "2i", 0.3709, 0.0728, 0.6235], ["H", "2i", 0.3985, 0.7801, 0.6608], ["H", "2i", 0.4048, 0.5721, 0.7064], ["H", "2i", 0.4146, 0.344, 0.7038]], "relaxed_in": "r²SCAN+rVV10", "starting_structure": "a measured one from the Crystallography Open Database"}, "values": {"mean_charges_e": {"Cu": 1.22, "C": 0.59, "N": -1.33, "H": 0.18}, "charges_of_unlike_sites_e": {"C1": 0.94, "C2": 0.96, "C3": 0.54, "C4": 0.37, "C5": 0.46, "C6": -0.01, "C7": 0.97, "C8": 0.53, "C9": 1.07, "C10": 0.98, "C11": -0.02, "C12": 0.4, "C13": 0.01, "C14": 0.37, "C15": 0.96, "C16": 0.95, "N1": -1.37, "N2": -1.3, "N3": -1.37, "N4": -1.31, "N5": -1.29, "N6": -1.35, "N7": -1.35, "N8": -1.29, "N9": -1.34, "H1": 0.17, "H2": 0.13, "H3": 0.08, "H4": 0.16, "H5": 0.08, "H6": 0.12, "H7": 0.55}, "mean_basin_volumes_Å3": {"Cu": 10.9, "C": 9.8, "N": 18.0, "H": 5.6}}, "ground_state": {"method": "r²SCAN+rVV10", "program": "our DFT code", "energy_above_hull_meV_per_atom": 340, "magnetic_order": "ferromagnetic", "kind_of_order_is_decided_in_this_method": false}, "notes_on_the_results": {"notes": ["The remaining notes are on the crystal's structure and ground state.", "Its volume ends 7% smaller than in the measured structure from which it began. The calculation leaves out thermal and zero-point expansion.", "The magnetic order is undecided, since the lowest states are too close to rank with confidence."]}, "run_times": {"this_property": ["Our DFT code, r²SCAN+rVV10 single point with Bader charges (66 atoms, 60 k-points, spin-polarised): 2.1 min on 16 vCPUs (AMD EPYC)."]}}